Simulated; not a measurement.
{"formula": "SrLaAu2", "space_group": "Fm-3m", "property": "Bader charges", "method": {"name": "r²SCAN, with Bader's analysis of the density", "program": "our DFT code", "known_error": "In our tests on over 100 crystals, our DFT code's and VASP's mean charges of an element differed by 0.01 e in the median, and by about 0.3 e at most, in perchlorates, where our DFT code's match a calculation with all the electrons."}, "notes": ["A Bader charge is not an oxidation state: in a salt it's usually smaller, and in an alloy it also counts how the atoms share the space.", "Our own script averages the atoms' charges, and gives any maximum of the density on a bond between two like atoms of a non-metal or metalloid to those atoms.", "Electrons between the atoms, as in an electride, count as an atom's unless the density has a maximum there.", "The values leave out spin–orbit coupling."], "values": {"mean_charges_e": {"Sr": 1.35, "La": 1.5, "Au": -1.42}, "mean_basin_volumes_Å3": {"Sr": 18.5, "La": 23.5, "Au": 32.8}}, "structure": {"cell": {"a": 7.551}, "sites": [["Sr", "4a", 0, 0, 0], ["La", "4b", 0.5, 0.5, 0.5], ["Au", "8c", 0.25, 0.25, 0.25]], "relaxed_in": "r²SCAN", "starting_structure": "a calculated one from the Alexandria database"}, "ground_state": {"method": "r²SCAN", "program": "our DFT code", "energy_above_hull_meV_per_atom": 51, "magnetic_order": "none"}, "notes_on_the_results": {"notes": ["The remaining notes are on the crystal's structure and ground state.", "Another structure of this formula, one from Alexandria in space group Amm2, lies 28 meV per atom below the crystal."]}, "run_times": {"this_property": ["Our DFT code, r²SCAN single point with Bader charges (4 atoms, 2,000 k-points): 11 s on 4 vCPUs (Intel Xeon)."]}}